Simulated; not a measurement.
{"formula": "Sr3InAs3", "space_group": "Pnma", "property": "electric field gradients and quadrupole couplings", "method": {"name": "r²SCAN+rVV10", "program": "dft", "known_error": "In our tests on 74 crystals, 83 quadrupole couplings of various elements lay typically 10% from the measured ones, and within 25% four times in five, though small ones can be far off."}, "notes": ["The gradients are for atoms at rest. Vzz is the tensor's principal value of largest size. A coupling is the size of eQVzz/h, for the isotope's tabulated quadrupole moment Q (Stone, IAEA, INDC(NDS)-0833, 2021). A site's number counts its element's sites in the structure's order.", "Spin–orbit coupling is left out, which can move the gradients at and beside In. In our tests it moved some heavy elements' by next to nothing, and Bi's in Bi₂Se₃ by over half."], "caution": "Some of these results are doubtful; see the notes after them.", "values": {"sites": {"Sr1": {"Vzz_1e21_V_per_m2": 4.04, "asymmetry": 0.36, "isotope": "87Sr", "quadrupole_coupling_size_MHz": 29.8, "highest_NQR_line_MHz": 4.91}, "Sr2": {"Vzz_1e21_V_per_m2": 5.61, "asymmetry": 0.07, "isotope": "87Sr", "quadrupole_coupling_size_MHz": 41.4, "highest_NQR_line_MHz": 6.89}, "Sr3": {"Vzz_1e21_V_per_m2": 3.58, "asymmetry": 0.36, "isotope": "87Sr", "quadrupole_coupling_size_MHz": 26.4, "highest_NQR_line_MHz": 4.36}, "In": {"Vzz_1e21_V_per_m2": -2.43, "asymmetry": 0.87, "isotope": "115In", "quadrupole_coupling_size_MHz": 45.3, "highest_NQR_line_MHz": 7.07}, "As1": {"Vzz_1e21_V_per_m2": -15.6, "asymmetry": 0.73, "Vzz_axis": "at 86° to its shortest bond (to In)", "isotope": "75As", "quadrupole_coupling_size_MHz": 118, "highest_NQR_line_MHz": 63.9}, "As2": {"Vzz_1e21_V_per_m2": 20.5, "asymmetry": 0.28, "Vzz_axis": "towards a neighbouring In", "isotope": "75As", "quadrupole_coupling_size_MHz": 154, "highest_NQR_line_MHz": 78.1}, "As3": {"Vzz_1e21_V_per_m2": 17.7, "asymmetry": 0.02, "Vzz_axis": "towards a neighbouring In", "isotope": "75As", "quadrupole_coupling_size_MHz": 133, "highest_NQR_line_MHz": 66.5}}}, "structure": {"cell": {"a": 13.039, "b": 4.442, "c": 14.126}, "sites": [["Sr", "4c", 0.0689, 0.25, 0.1069], ["Sr", "4c", 0.2733, 0.25, 0.2901], ["Sr", "4c", 0.3536, 0.25, 0.0014], ["In", "4c", 0.0562, 0.25, 0.7014], ["As", "4c", 0.0462, 0.25, 0.3562], ["As", "4c", 0.1008, 0.25, 0.8873], ["As", "4c", 0.2468, 0.25, 0.6253]], "relaxed_in": "r²SCAN+rVV10", "starting_structure": "a calculated one from the Alexandria database"}, "ground_state": {"method": "r²SCAN+rVV10", "program": "dft", "energy_above_hull_meV_per_atom": 0, "magnetic_order": "none"}, "notes_on_the_results": {"notes": ["By Löwdin's projections, As1's p orbital along the axis of Vzz holds 1.48 electrons, and the two across it 1.23 each on average; As2's p orbital along the axis of Vzz holds 1.13 electrons, and the two across it 1.43 each on average; As3's p orbital along the axis of Vzz holds 1.14 electrons, and the two across it 1.42 each on average. These counts move charge from anions to cations, so they compare only between sites with like neighbours, and to about 0.03 electron. In our tests such counts followed large changes of a gradient, but not always those of about 10%.", "Where the asymmetry is near 1, Vzz's sign and axis say little.", "The remaining notes are on the crystal's structure and ground state.", "Learned potentials relaxed some other structures of this formula and put them higher, and DFT didn't calculate them, so one may still be lower.", "At its size, the gap in r²SCAN+rVV10 is typically 20 to 40% too narrow, by our tests, and can be under half the real one."]}, "run_times": {"this_property": ["r²SCAN+rVV10 single point with electric field gradients (28 atoms, 48 k-points): 25 s on 16 vCPUs (AMD EPYC).", "r²SCAN+rVV10 single point (28 atoms, 48 k-points): 47 s on 16 vCPUs (AMD EPYC).", "Together these used 19 vCPU-minutes."]}}